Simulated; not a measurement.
{"property": "formation energy and charge levels of a defect in a 2D semiconductor or insulator", "host": "monolayer MoTe₂ (2H)", "formula": "MoTe2", "defect": "Ir on a site of Te", "symbol": "Ir_Te", "series": ["Atoms on a site of Te, in monolayer MoTe₂, with what is put in changing", "Monolayers with Ir on the site of an anion, with the host changing"], "method": "Plane-wave PAW DFT in our DFT code, on a free-standing monolayer that repeats only in its plane, with no symmetry and no vibrations. r²SCAN+rVV10 made 83 rough relaxations in a cell of 36 sites at one k-point, from different sites, remade bonds, random moves and net spins, and from the lowest neutral shapes among 120 relaxations in a learned potential. The search had no starts from the learned potential PET-MAD. In 3,051 other cases its starts gave a neutral form over 0.1 eV (4% of a typical gap) below the other first starts' in 1.0%, and such a form of another defect in 2.4%. That test covered only neutral states. r²SCAN+rVV10 relaxed the lowest few at each charge in the main cell of 108 sites at Γ, and HSE06, which has no dispersion here, relaxed the lowest few of those, and each charge's shape at the next. r²SCAN+rVV10 also tried HSE06's lowest. rev-vdW-DF2 relaxed only r²SCAN+rVV10's lowest, or failing that HSE06's. Each of these three functionals has its own lattice, which is held. Forces were brought under 0.025 eV/Å. The charges from −2 to +2 were tried. The screened hybrid is a single point on HSE06's structure. It is r²SCAN with a share of exact exchange that follows the sheet's calculated screening, from 5% at short range to 100% at long range. Spin–orbit coupling is only in the values that name it, which are single points with any moment along the normal. Each listed charge's lowest state in the main cell was tested by our DFT code's search for lower electronic states. A charged cell is corrected to a lone defect by our own form of the dielectric-slab correction (after Komsa and others, Phys. Rev. X 4, 031044), with r²SCAN+rVV10's static polarisabilities and the far atoms' potentials.", "lab_check_and_known_error": "This kind missed its lab check for levels, sites and ionisation energies, and passed it for the type of doping. The levels were measured by tunnelling in Mo and W dichalcogenides on substrates, while these sheets are free, and are themselves uncertain by 0.1 to 0.35 eV. With spin–orbit shifts added, HSE06's one-electron levels missed 21 measured depths by 0.30 eV on average (14% of the gap, against a mark of 10%), mostly by being shallower, and ordered 87% of clearly different pairs rightly. Its charge transition levels missed 12 by 0.29 eV (15%), the screened hybrid's by 0.27 (14%), and both ordered only 55% rightly. HSE06 had the measured type of doping in 24 of 26 cases, and the site, shape or spin in 10 of 14, some of them measured on thicker crystals, and two hosts' ionisation energies missed by 3% on average. Before doubtful measurements were set aside those were 25 of 29, 10 of 15 and, for three hosts, 6%. No formation energy was checked against a measurement. In r²SCAN+rVV10, and mostly in Mo and W dichalcogenides, a cell about twice as large moved formation energies and levels by 0.02 eV on average (under 1% of the mean energy or gap), though a shallow carrier's can move by 0.2. In that functional VASP repeated 49 formation energies to 0.02 eV on average (0.7% of their mean size), and 99 levels to under 0.01 eV (0.3% of the gap). In 59 cases from across this kind, a search with three times the starts found an HSE06 state that was over 0.1 eV lower (4% of a typical gap) at 10 of 195 charges, by up to 0.85 eV, though at none in a Mo or W dichalcogenide.", "definitions": "A defect counts as named while its guests stay near their sites and no other atom leaves its own by most of a bond. Other defects of the same atoms, such as swaps, weren't searched in full. Charge transition levels are thermodynamic, between the lowest shapes and spins found at each charge, and include the weakly screened energy of charging a sheet in vacuum. Of the band gaps, only the screened hybrid's and G₀W₀'s have that energy too, so a level just beyond another method's edge (a negative depth) can be inside a free sheet's gap. The screened hybrid's depths can be a few tenths of an eV too large, as its gap is mostly wider than G₀W₀'s and lacks spin–orbit coupling. A substrate or a dielectric would narrow the gap, and make donors and acceptors shallower. A carrier spreads over the cell if its mean weight on the outer half of the atoms is over 60% of that on all. A charge that is only such a carrier isn't counted, and a method that doesn't hold a charge has no value for its levels. A defect that is positive at mid-gap acts as a donor, and one that is negative as an acceptor, while a neutral one may still be a deep trap. There two charges are given where a level lies within 0.1 eV, and a neutral defect's spread carrier counts as given up. The screening length is 2π times the in-plane polarisability. One-electron levels are Kohn–Sham eigenvalues above that method's valence band, aligned by the far atoms with no charge correction. They're among the ten bands on either side of the last filled one, less those that spread over the cell. Without spin or spin–orbit coupling each holds two electrons. HSE06's solid reservoirs have r²SCAN+rVV10's cells, which are scaled to its own minimum unless they hold layers, chains or molecules. In a limit that is rich in one of the host's elements, the monolayer sets the other's, and no further compound is considered. A method in which the monolayer is unstable against its elements has no such limits. Heights count from the bent sheet, and nearest atoms are in Å from the defect's middle, with z along the normal. Moments are Hirshfeld's. A small v is a vacancy.", "notes": ["HSE06 suits metals poorly, so its formation energies that rest on metallic Ir are less sure, though the levels don't rest on that. In HSE06, r²SCAN+rVV10 and rev-vdW-DF2 that metal has a cohesion of about 6.4, 7.6 and 7.7 eV an atom.", "Ir_Te(-1) has opposed moments in HSE06, which favours them, so it may be a broken-symmetry stand-in for the true spin state. Its largest moment is 0.4 μB there, and 0.0 in r²SCAN+rVV10.", "In r²SCAN+rVV10 the level to the charge +2 lies well inside the valence band, and isn't listed.", "In HSE06 the level to the charge -2 lies well inside the conduction band, and isn't listed."], "host_values": {"lattice_constants_Å": {"HSE06": [3.512], "r²SCAN+rVV10": [3.54], "rev-vdW-DF2": [3.538]}, "bonds_in_HSE06_Å": {"Mo–Te": [2.7]}, "band_gap_eV": {"HSE06": 1.57, "screened hybrid": 1.9, "r²SCAN+rVV10": 1.17, "rev-vdW-DF2": 1.11, "r²SCAN+rVV10 with spin–orbit coupling": 1.04, "G₀W₀ from r²SCAN, on HSE06's structure": 1.67}, "valence_band_from_the_vacuum_eV": {"HSE06": -5.22, "screened hybrid": -5.4, "r²SCAN+rVV10": -5.08, "rev-vdW-DF2": -5.08, "r²SCAN+rVV10 with spin–orbit coupling": -4.95}, "static_screening_length_in_r²SCAN+rVV10_Å": 67.6, "carriers_trapped_by_the_perfect_sheet": {"about": "In the same cells and methods, the sheet with no defect was searched for a pair of holes or of electrons that traps itself, from joined atoms and broken bonds, and in HSE06 for a single carrier, from a few distortions. A positive depth means that they are lower trapped than in the band, and a negative one that the state is metastable. No barrier to trapping was calculated, and none of this was checked against a measurement.", "states": [{"carriers": "an electron", "structure_in_HSE06": "No bond is made or broken. The largest moment is 0.78 μB, on Mo.", "transition": "(0/-1)", "below_the_conduction_band_eV": {"HSE06": -0.06, "screened hybrid": 0.02}}, {"carriers": "two electrons", "structure_in_HSE06": "No bond is made or broken. The largest moment is 0.80 μB, on Mo.", "transition": "(0/-2)", "below_the_conduction_band_eV": {"HSE06": -0.33, "screened hybrid": -0.24}}]}, "formation_energy_eV_per_formula_unit": {"HSE06": -1.0, "r²SCAN+rVV10": -0.66, "rev-vdW-DF2": -0.53}}, "formation_energy_when_neutral_eV": {"from fcc Ir and solid Te (P3_121)": {"HSE06": 3.38, "r²SCAN+rVV10": 3.51, "rev-vdW-DF2": 3.28}, "on the two limits": "They are lower bounds, since a guest's own compounds with the host's elements may form first, which can raise them by several eV.", "Mo-rich, with Ir from fcc Ir": {"HSE06": 2.88, "r²SCAN+rVV10": 3.18, "rev-vdW-DF2": 3.01}, "Te-rich, with Ir from fcc Ir": {"HSE06": 3.38, "r²SCAN+rVV10": 3.51, "rev-vdW-DF2": 3.28}}, "charge_with_the_Fermi_level_at_mid_gap": {"HSE06": "0", "screened hybrid": "0", "r²SCAN+rVV10": "0", "rev-vdW-DF2": "0"}, "charges_stable_within_the_gap": {"HSE06": [1, 0, -1], "screened hybrid": [1, 0, -1]}, "charge_transition_levels": [{"transition": "(+1/0)", "from_the_vacuum_eV": {"HSE06": -5.02, "screened hybrid": -4.99, "r²SCAN+rVV10": -5.02, "rev-vdW-DF2": -4.99, "r²SCAN+rVV10 with spin–orbit coupling": -4.99}, "above_the_valence_band_eV": {"HSE06": 0.19, "screened hybrid": 0.41, "r²SCAN+rVV10": 0.05, "rev-vdW-DF2": 0.09, "r²SCAN+rVV10 with spin–orbit coupling": -0.04}, "below_the_conduction_band_eV": {"HSE06": 1.38, "screened hybrid": 1.49, "r²SCAN+rVV10": 1.12, "rev-vdW-DF2": 1.01, "r²SCAN+rVV10 with spin–orbit coupling": 1.08}}, {"transition": "(0/-1)", "from_the_vacuum_eV": {"HSE06": -4.05, "screened hybrid": -4.04, "r²SCAN+rVV10": -4.11, "rev-vdW-DF2": -4.21, "r²SCAN+rVV10 with spin–orbit coupling": -4.1}, "above_the_valence_band_eV": {"HSE06": 1.17, "screened hybrid": 1.36, "r²SCAN+rVV10": 0.96, "rev-vdW-DF2": 0.87, "r²SCAN+rVV10 with spin–orbit coupling": 0.85}, "below_the_conduction_band_eV": {"HSE06": 0.4, "screened hybrid": 0.54, "r²SCAN+rVV10": 0.21, "rev-vdW-DF2": 0.24, "r²SCAN+rVV10 with spin–orbit coupling": 0.19}}], "agreement_of_the_methods": "HSE06, r²SCAN+rVV10 and rev-vdW-DF2 agree on the sign of the formation energy from the elements, and span 0.23 eV, or 7% of the largest. HSE06, screened hybrid, r²SCAN+rVV10 and rev-vdW-DF2 agree on its charge at mid-gap. From the vacuum, the 4 functionals' (+1/0) levels span 0.03 eV, or 2% of HSE06's gap. From the vacuum, the 4 functionals' (0/-1) levels span 0.17 eV, or 11% of HSE06's gap.", "states": [{"charge": 1, "method": "HSE06", "net_spin_μB": 0, "structure": "One Ir lies 0.61 Å inwards and 0.83 Å sideways from a site of Te, with 4 Mo at 2.38 (×2), 2.89 and 3.38 Å and 3 Te at 2.83 (×2) and 3.16 Å.", "Bader_charges_e": ["Ir -0.68"], "one_electron_levels_in_the_gap_eV": {"HSE06": ["0.73: empty, 56% on Mo, 23% on Ir, 21% on Te", "1.35: empty, 57% on Mo, 26% on Te, 17% on Ir", "1.43: empty, 75% on Mo, 21% on Te"], "r²SCAN+rVV10 with spin–orbit coupling": ["0.29 (×2): empty", "0.81 (×2): empty", "0.94 (×2): empty"]}, "charge_correction_eV": 0.64, "nearest_atoms": ["Ir 0.00 0.00 1.11", "Mo -1.08 1.66 -0.20", "Mo 0.90 -1.77 -0.20", "Mo 2.30 1.33 -0.04", "Te -0.95 -2.57 1.81", "Te -2.70 0.47 1.81", "Te 0.66 0.38 -1.95", "Te 2.34 3.35 1.74", "Te 4.07 0.35 1.74", "Mo -2.78 -1.60 0.03", "Te -1.05 3.48 1.75", "Te 2.49 -2.65 1.75", "Te -1.06 -2.64 -1.85", "Te -2.81 0.40 -1.85"], "next_states_found": [{"higher_by_eV": {"HSE06": 0.25}, "net_spin_μB": 2, "structure": "One Ir lies 0.43 Å inwards from a site of Te, with 3 Mo at 2.50 Å and 1 Te at 3.19 Å."}, {"higher_by_eV": {"HSE06": 0.37}, "net_spin_μB": 0, "structure": "One Ir lies 0.44 Å inwards and 0.08 Å sideways from a site of Te, with 3 Mo at 2.47 and 2.51 (×2) Å and 1 Te at 3.19 Å. Its moments are opposed (a broken-symmetry state), so this isn't a true gap between multiplets."}]}, {"charge": 0, "method": "HSE06", "net_spin_μB": 1, "structure": "One Ir lies 0.61 Å inwards and 0.86 Å sideways from a site of Te, with 4 Mo at 2.37 (×2), 2.92 and 3.34 Å and 3 Te at 2.81 (×2) and 3.15 Å.", "largest_moments_μB": ["Mo 0.45", "Ir 0.44", "Mo -0.08", "Mo -0.08", "Mo 0.07", "Mo 0.06", "Mo 0.06"], "Bader_charges_e": ["Ir -0.69"], "one_electron_levels_in_the_gap_eV": {"HSE06": ["0.21: up, filled, 62% on Mo, 22% on Te, 15% on Ir", "1.46 (×2): up, empty, 68% on Mo, 24% on Te, 8% on Ir", "1.18: down, empty, 54% on Mo, 27% on Ir, 19% on Te", "1.49: down, empty, 58% on Mo, 26% on Te, 16% on Ir", "1.53: down, empty, 72% on Mo, 21% on Te, 7% on Ir"], "r²SCAN+rVV10 with spin–orbit coupling": ["0.15: filled", "0.65: empty", "0.92: empty", "0.96 (×2): empty"]}, "nearest_atoms": ["Ir 0.00 0.00 1.11", "Mo 0.92 -1.75 -0.20", "Mo -1.06 1.67 -0.20", "Mo 2.32 1.34 -0.05", "Te -0.91 -2.57 1.81", "Te -2.68 0.50 1.81", "Te 0.68 0.39 -1.94", "Mo -2.74 -1.58 0.04", "Te 4.09 0.37 1.74", "Te 2.36 3.36 1.74", "Te -1.03 3.52 1.73", "Te 2.53 -2.65 1.73", "Te -1.02 -2.63 -1.84", "Te -2.79 0.43 -1.84"]}, {"charge": -1, "method": "HSE06", "net_spin_μB": 0, "structure": "One Ir lies 0.68 Å inwards and 0.91 Å sideways from a site of Te, with 4 Mo at 2.37 (×2), 2.95 and 3.29 Å and 3 Te at 2.78 (×2) and 3.08 Å.", "largest_moments_μB": ["Mo 0.38", "Mo -0.15", "Mo -0.15", "Ir -0.06", "Mo -0.05", "Mo -0.05"], "Bader_charges_e": ["Ir -0.74"], "one_electron_levels_in_the_gap_eV": {"HSE06": ["0.04: up, filled, 57% on Mo, 30% on Te, 12% on Ir", "0.59: up, filled, 57% on Mo, 22% on Ir, 20% on Te", "1.57: up, empty, 69% on Mo, 25% on Te, 6% on Ir", "0.03: down, filled, 59% on Mo, 30% on Te, 12% on Ir", "0.62: down, filled, 53% on Mo, 27% on Ir, 20% on Te"], "r²SCAN+rVV10 with spin–orbit coupling": ["0.52 (×2): filled"]}, "charge_correction_eV": 0.65, "nearest_atoms": ["Ir 0.00 0.00 1.04", "Mo 0.98 -1.75 -0.22", "Mo -1.03 1.72 -0.22", "Mo 2.37 1.37 -0.06", "Te -0.87 -2.53 1.80", "Te -2.62 0.51 1.80", "Te 0.71 0.41 -1.94", "Mo -2.71 -1.56 0.03", "Te 4.12 0.39 1.73", "Te 2.40 3.38 1.73", "Te -0.98 3.55 1.72", "Te 2.58 -2.62 1.72", "Te -2.76 0.45 -1.85", "Te -0.99 -2.61 -1.85"], "next_states_found": [{"higher_by_eV": {"HSE06": 0.17}, "net_spin_μB": 2, "structure": "One Ir lies 0.63 Å inwards and 0.78 Å sideways from a site of Te, with 3 Mo at 2.38 (×2) and 2.85 Å and 3 Te at 2.81 (×2) and 3.13 Å."}]}], "lowest_neutral_shapes_of_the_search": [{"method": "r²SCAN+rVV10, roughly, in the small cell", "above_the_lowest_eV": 0.0, "net_spin_μB": 1, "structure": "One Ir lies 0.60 Å inwards and 0.86 Å sideways from a site of Te, with 4 Mo at 2.38 (×2), 2.92 and 3.38 Å and 3 Te at 2.85 (×2) and 3.17 Å."}, {"method": "r²SCAN+rVV10, roughly, in the small cell", "above_the_lowest_eV": 1.68, "net_spin_μB": 1, "structure": "One Te lies 1.21 Å inwards and 0.50 Å sideways from a site of Te, with 1 Ir at 2.57 Å and 3 Mo at 2.76 (×2) and 3.03 Å. One Mo lies 0.09 Å from the sheet's middle plane, in a hollow, with 2 Mo at 2.66 Å and 7 Te at 2.68 (×2), 2.71 (×2), 2.94, 2.98 and 3.03 Å. One Ir lies 1.07 Å from the sheet's middle plane, in a hollow, with 3 Mo at 2.46 (×2) and 2.89 Å and 3 Te at 2.57 and 2.65 (×2) Å. A site of Te is empty, and around it Mo–Mo is 4.36 Å, against 3.54 Å in the perfect sheet. A site of Mo is empty, and around it Te–Te is 3.60 (×2), 3.78 and 4.01 Å, against 3.54 and 3.59 Å in the perfect sheet. Of the host's atoms, these have drawn together: Mo–Mo from 3.54 to 3.16 Å (×2) and Mo–Mo from 3.54 to 3.19 Å (×2)."}], "run_times": ["r²SCAN+rVV10 single point in our DFT code (36 atoms): 14 s on 4 vCPUs (AMD EPYC).", "r²SCAN+rVV10 rough relaxations of the search, up to eight in turn, in our DFT code, 19 runs (36 atoms): 127 to 2,304 s each on 4 vCPUs (AMD EPYC 9755).", "relaxations with a learned potential, and not DFT (36 atoms): 5 s on one shared H100.", "r²SCAN+rVV10 single point in our DFT code, 6 runs (108 atoms): 46 to 363 s each on 16 vCPUs (AMD EPYC, AMD EPYC 9755).", "r²SCAN+rVV10 relaxation in our DFT code, 13 runs (108 atoms): 288 to 1,017 s each on 16 vCPUs (AMD EPYC 9755, Intel Xeon 6975P-C).", "HSE06 single point in our DFT code (108 atoms): 14 s on one H100.", "HSE06 relaxation in our DFT code, 13 runs (108 atoms): 14 to 55 s each on one H100.", "HSE06 search for a lower electronic state in our DFT code, 4 runs (108 atoms): 54 to 98 s each on one H100.", "r²SCAN+rVV10 search for a lower electronic state in our DFT code, in which at least one calculation stopped for want of memory, 2 runs (108 atoms): 542 to 619 s each on 16 vCPUs (AMD EPYC 9755).", "r²SCAN+rVV10 search for a lower electronic state in our DFT code, 2 runs (108 atoms): 36 s each on one H100.", "screened hybrid single point in our DFT code (108 atoms): 43 s on one H200.", "screened hybrid single point with a search for a lower electronic state in our DFT code, 4 runs (108 atoms): 74 to 257 s each on one H100.", "rev-vdW-DF2 single point in our DFT code (108 atoms): 26 s on 16 vCPUs (AMD EPYC).", "rev-vdW-DF2 relaxation with a search for a lower electronic state in our DFT code, 4 runs (108 atoms): 175 to 775 s each on 16 vCPUs (AMD EPYC 9755).", "r²SCAN+rVV10 spin–orbit single point in our DFT code (108 atoms): 17 s on one H100.", "r²SCAN+rVV10 spin–orbit single point with a search for a lower electronic state in our DFT code, 4 runs (108 atoms): 30 to 77 s each on one H100.", "r²SCAN+rVV10 search for a lower electronic state in our DFT code, 3 runs (108 atoms): 1,126 to 1,223 s each on 16 vCPUs (AMD EPYC 9755, Intel Xeon 6975P-C)."]}